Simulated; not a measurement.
{"formula": "La2Rh3CuAs4", "space_group": "P-4m2", "property": "optical response and colour of a metal", "method": {"name": "r²SCAN", "program": "dft", "known_error": "In our tests on 21 metals, its reflectance near 633 nm missed the measured one by 4 percentage points in the median, but by 19 to 28 in copper, TiN and AuAl₂, and in an earlier test by 38 in VN."}, "notes": ["The spectrum is that of independent particles, without local fields or spin–orbit coupling. The free electrons' damping isn't calculated, but taken as 0.1 eV. The transitions between bands are smeared by 0.1 eV, and their lifetimes, which would smooth peaks and dips, are left out.", "A reflectance is a flat surface's at normal incidence, and the colour is that of its mirror reflection in daylight. They and ε are means over polarisations. The film is free-standing and has that mean ε, and the sunlight is AM1.5G. The sphere is far smaller than the wavelength, and a value for a range is a mean over photon energy. The dip is the lowest clear local minimum from 390 to 750 nm, and its place is only rough.", "r²SCAN misplaces the f levels of La, so the transitions from or to them are unreliable.", "The lowest plasmon is taken as the first energy at which ε₁ rises through zero with an ε₂ under 2, or under 5 if that zero is sharp. The strongest peak of energy loss can lie far higher. Over 8 eV ε₁ often grazes zero, so the plasmon can be many eV wide, and another zero could have counted. Its energy hasn't been tested against measurement."], "values": {"unscreened_plasma_energy_of_free_electrons_eV": 3.81, "least_unscreened_plasma_energy_over_polarisations_eV": 2.24, "polarisation_of_plasmon_and_onset": "across c", "lowest_plasmon_eV": 16.13, "interband_onset_eV": null, "reflectance_percent": {"450 nm": 41, "550 nm": 37, "633 nm": 41, "650 nm": 43}, "permittivity_at_633_nm": {"ε1": 0.34, "ε2": 9.5}, "dip_in_reflectance": {"wavelength_nm": 570, "reflectance_percent": 36}, "interband_ε2": {"0.5 eV": 62, "0.75 eV": 37, "1 eV": 27, "1.25 eV": 23, "1.5 eV": 16, "2 eV": 9.1, "3 eV": 12, "5 eV": 8.5}, "colour_CIELAB": {"L*": 68, "a*": 2, "b*": -3, "C*": 3}, "sunlight_absorbed_by_an_opaque_piece_percent": 47, "daylight_through_a_10_nm_film_percent": 40, "width_of_hyperbolic_range_eV": 0.0, "absorption_of_a_small_sphere_in_water_um2_per_um3": {"400 to 700 nm": 17, "700 to 1350 nm": 8.0}, "mean_interband_ε2_from_800_to_2500_nm": 30}, "structure": {"cell": {"a": 4.367, "c": 9.778}, "sites": [["La", "2g", 0, 0.5, 0.2514], ["Rh", "1a", 0, 0, 0], ["Rh", "2g", 0, 0.5, 0.6147], ["Cu", "1b", 0.5, 0.5, 0], ["As", "1c", 0.5, 0.5, 0.5], ["As", "1d", 0, 0, 0.5], ["As", "2g", 0, 0.5, 0.8686]], "relaxed_in": "r²SCAN", "starting_structure": "a calculated one from the Alexandria database"}, "ground_state": {"method": "r²SCAN", "program": "dft", "energy_above_hull_meV_per_atom": 26, "magnetic_order": "none"}, "notes_on_the_results": {"notes": ["The free electrons' plasma energy is 3.81 eV (4.4 across c and 2.2 along c). The plasmon is given for light polarised across c, where the crystal conducts best. That polarisation's ε₁ first rises through zero at 1.87 eV, but with an ε₂ of 9.1 that is too damped to count as a plasmon. The lowest zero that is sharp, or has little loss, is the plasmon at 16.13 eV.", "Up to 8 eV, the mean ε₂ of the transitions between bands has a local peak of 12 at 2.8 eV. For light polarised across c, the ε₂ of the transitions between bands is already over 1 at 0.3 eV, the lowest energy that is looked at, so no onset is given. A clear window, in which it stays under 1 just above the plasmon, is looked for only where the plasmon lies under 5 eV.", "At 633 nm, by axis, ε is 1.3 + 9.0i across c and −1.7 + 11i along c. Depending on the polarisation, it reflects 38% across c and 47% along c, a contrast of 9 points.", "Between 0.5 and 5 eV, a small sphere of it in water absorbs with its most prominent peak at 1.96 eV, where its cross-section for each volume is 18 μm² per μm³ and ε is −1.7 + 11i for the polarisation that absorbs most. By 5 eV that cross-section has risen further, to 48. The sphere's plasmon needs ε₁ near −3.5 and a small ε₂.", "From 6.23 eV to 7.23 eV, ε₁ is negative for one polarisation and positive for another, and that is the widest of several such stretches. But to count as hyperbolic it has to be larger in size than ε₂ in both, and no such range is 0.05 eV wide. Within that stretch it comes nearest at 7.06 eV, where ε is −0.67 + 7.2i across c and 0.67 + 7.2i along c."]}, "run_times": {"this_property": ["r²SCAN single point with independent-particle optics (10 atoms, 294 k-points, 147-point k-mesh for the optics, 172 bands, k·p interpolation between the k-points): 89 s on 4 vCPUs (AMD EPYC)."]}}